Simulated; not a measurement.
{"formula": "Ba2InO3F", "space_group": "P4/nmm", "property": "band gap under pressure", "method": {"name": "r²SCAN, from cells of slightly less and more volume with the shape and atoms relaxed, at 0 K", "program": "dft", "known_error": "In our tests of r²SCAN on nine mostly stiff crystals without moments, the gap's dE/d ln V was on average 1.0 eV from the measured one and its dE/dP 7 meV per GPa, though a soft crystal's error per GPa can be many times that."}, "notes": ["The remaining notes are on the crystal's structure and ground state.", "The gap in r²SCAN is typically 20 to 30% too narrow, by our tests."], "structure": {"origin_choice": 2, "cell": {"a": 4.178, "c": 13.923}, "sites": [["Ba", "2c", 0.25, 0.25, 0.1021], ["Ba", "2c", 0.25, 0.25, 0.3801], ["In", "2c", 0.25, 0.25, 0.7663], ["O", "2c", 0.25, 0.25, 0.9179], ["O", "4f", 0.75, 0.25, 0.2591], ["F", "2c", 0.25, 0.25, 0.5743]], "relaxed_in": "r²SCAN", "starting_structure": "a calculated one from the Materials Project"}, "values": {"gap_slope_with_pressure_meV_per_GPa": 59.8, "gap_slope_with_log_volume_eV": -5.4, "least_direct_gap_slope_with_log_volume_eV": -7.4, "hydrostatic_bulk_modulus_GPa": 90.3}, "ground_state": {"method": "r²SCAN", "program": "dft", "energy_above_hull_meV_per_atom": 0, "band_gap_eV": 2.83, "magnetic_order": "none"}, "notes_on_the_results": {"notes": ["With 2% less and more volume (steps of 0.02 in ln V), and the shape and atoms relaxed, the pressure changes by +1.89 and −1.72 GPa, which is a bulk modulus of 90.3 GPa. Each 1% of volume changes a by 0.29% and c by 0.42%.", "The r²SCAN gap changes by +110 meV when squeezed and by −106 meV when stretched, so dE/d ln V is −5.40 eV and dE/dP is 59.8 meV per GPa.", "The least direct gap changes by +150 meV when squeezed and by −146 meV when stretched, so its dE/d ln V is −7.40 eV and its dE/dP is 82.0 meV per GPa."]}, "run_times": {"this_property": ["r²SCAN relaxation in a fixed cell, 5 runs (14 atoms, 243 k-points): from 7 s (1 step) to 16 s (6 steps) on 16 vCPUs, summing to 62 s.", "r²SCAN single point with band energies, 3 runs (14 atoms, 36 k-points): from 9 s (bands at 31 k-points) to 11 s (bands at 30 k-points) on 4 vCPUs (AMD EPYC), summing to 31 s.", "Together these used 19 vCPU-minutes."]}}